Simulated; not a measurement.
{"formula": "Sr2MnHfO6", "space_group": "C2/m", "property": "Bader charges", "method": {"name": "r²SCAN+U (U = 1.7 eV on Mn), with Bader's analysis of the density", "program": "our DFT code", "known_error": "In our tests on over 100 crystals, our DFT code's and VASP's mean charges of an element differed by 0.01 e in the median, and by about 0.3 e at most, in perchlorates, where our DFT code's match a calculation with all the electrons."}, "notes": ["A Bader charge is not an oxidation state: in a salt it's usually smaller, and in an alloy it also counts how the atoms share the space.", "Our own script averages the atoms' charges, and gives any maximum of the density on a bond between two like atoms of a non-metal or metalloid to those atoms.", "The values leave out spin–orbit coupling.", "The remaining notes are on the crystal's structure and ground state.", "In our tests on oxides, the gap in r²SCAN with a U missed measured ones by 0.5 eV on average, and was about as often too wide as too narrow.", "r²SCAN+U can choose the wrong magnetic order, or give one to a crystal that really has none."], "caution": "The crystal's structure or ground state is in some doubt; see the notes after the results.", "structure": {"cell": {"a": 9.652, "b": 5.572, "c": 5.593, "beta": 125.35}, "sites": [["Sr", "4i", 0.2505, 0, 0.7516], ["Mn", "2a", 0, 0, 0], ["Hf", "2d", 0, 0.5, 0.5], ["O", "4i", 0.2402, 0, 0.2764], ["O", "8j", 0.0186, 0.2406, 0.7786]], "relaxed_in": "r²SCAN+U (U = 1.7 eV on Mn)", "starting_structure": "a calculated one from the Alexandria database"}, "values": {"mean_charges_e": {"Sr": 1.62, "Mn": 2.05, "Hf": 2.64, "O": -1.32}, "mean_basin_volumes_Å3": {"Sr": 15.7, "Mn": 6.5, "Hf": 9.5, "O": 12.6}}, "ground_state": {"method": "r²SCAN+U", "program": "our DFT code", "energy_above_hull_meV_per_atom": 0, "magnetic_order": "antiferromagnetic"}, "notes_on_the_results": {"notes": ["The remaining notes are on the crystal's structure and ground state.", "In rougher runs, whose k-points may differ, another magnetic order lies only 0.4 meV per Mn above the one that is given, and has a gap in r²SCAN+U that is about 0.4 eV wider."]}, "run_times": {"this_property": ["Our DFT code, r²SCAN+U single point with Bader charges (20 atoms, 192 k-points, spin-polarised): 68 s on 16 vCPUs (AMD EPYC)."]}}